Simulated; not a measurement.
{"formula": "Ru3S8", "space_group": "R-3", "property": "optical response and colour of a metal", "method": {"name": "r²SCAN", "program": "dft", "known_error": "In our tests on 21 metals, its reflectance near 633 nm missed the measured one by 4 percentage points in the median, but by 19 to 28 in copper, TiN and AuAl₂, and in an earlier test by 38 in VN."}, "notes": ["The spectrum is that of independent particles, without local fields or spin–orbit coupling. The free electrons' damping isn't calculated, but taken as 0.1 eV. The transitions between bands are smeared by 0.1 eV, and their lifetimes, which would smooth peaks and dips, are left out.", "A reflectance is a flat surface's at normal incidence, and the colour is that of its mirror reflection in daylight. They and ε are means over polarisations. The film is free-standing and has that mean ε, and the sunlight is AM1.5G. The sphere is far smaller than the wavelength, and a value for a range is a mean over photon energy.", "The lowest plasmon is taken as the first energy at which ε₁ rises through zero with an ε₂ under 2, or under 5 if that zero is sharp. The strongest peak of energy loss can lie far higher. Over 8 eV ε₁ often grazes zero, so the plasmon can be many eV wide, and another zero could have counted. Its energy hasn't been tested against measurement."], "structure": {"cell": {"a": 8.078, "c": 9.709}, "sites": [["Ru", "9d", 0.5, 0, 0.5], ["S", "6c", 0, 0, 0.1127], ["S", "18f", 0.0253, 0.2742, 0.3652]], "relaxed_in": "r²SCAN", "starting_structure": "a calculated one from the Alexandria database"}, "values": {"unscreened_plasma_energy_of_free_electrons_eV": 1.92, "least_unscreened_plasma_energy_over_polarisations_eV": 1.86, "polarisation_of_plasmon_and_onset": "none, as they are those of the mean ε", "lowest_plasmon_eV": 23.09, "interband_onset_eV": null, "reflectance_percent": {"450 nm": 41, "550 nm": 36, "633 nm": 35, "650 nm": 34}, "permittivity_at_633_nm": {"ε1": 14, "ε2": 5.2}, "interband_ε2": {"0.5 eV": 11, "0.75 eV": 4.3, "1 eV": 5.2, "1.25 eV": 8.5, "1.5 eV": 4.8, "2 eV": 5.7, "3 eV": 15, "5 eV": 9.9}, "colour_CIELAB": {"L*": 67, "a*": 0, "b*": -5, "C*": 5}, "sunlight_absorbed_by_an_opaque_piece_percent": 65, "daylight_through_a_10_nm_film_percent": 42, "width_of_hyperbolic_range_eV": 0.0, "absorption_of_a_small_sphere_in_water_um2_per_um3": {"400 to 700 nm": 5.8, "700 to 1350 nm": 3.8}, "mean_interband_ε2_from_800_to_2500_nm": 6.3}, "ground_state": {"method": "r²SCAN", "program": "dft", "energy_above_hull_meV_per_atom": 84, "magnetic_order": "none"}, "notes_on_the_results": {"notes": ["The free electrons' plasma energy is 1.92 eV (1.9 across c and 2.0 along c). The mean ε₁ first rises through zero at 0.67 eV, but with an ε₂ of 6.9 that is too damped to count as a plasmon. The lowest zero that is sharp, or has little loss, is the plasmon at 23.09 eV.", "Up to 8 eV, the mean ε₂ of the transitions between bands has local peaks of 8.6 at 1.2 eV and 15 at 4.0 eV. It is already over 1 at 0.3 eV, the lowest energy that is looked at, so no onset is given. A clear window, in which it stays under 1 just above the plasmon, is looked for only where the plasmon lies under 5 eV.", "At 633 nm, depending on the polarisation, it reflects 34% across c and 37% along c, a contrast of 3 points.", "Between 0.5 and 5 eV, a small sphere of it in water absorbs with its most prominent peak at 0.68 eV, where its cross-section for each volume is 7.4 μm² per μm³ and ε is −3.0 + 8.1i for the polarisation that absorbs most. By 5 eV that cross-section has risen further, to 48. The sphere's plasmon needs ε₁ near −3.5 and a small ε₂.", "From 4.46 eV to 5.20 eV, ε₁ is negative for one polarisation and positive for another, and that is the widest of several such stretches. But to count as hyperbolic it has to be larger in size than ε₂ in both, and no such range is 0.05 eV wide. Within that stretch it comes nearest at 4.96 eV, where ε is 0.99 + 10i across c and −1.3 + 9.2i along c."]}, "run_times": {"this_property": ["r²SCAN single point with independent-particle optics (11 atoms, 432 k-points, 119 bands, k·p interpolation between the k-points): 17 s on 16 vCPUs (AMD EPYC)."]}}